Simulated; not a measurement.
{"fragment": "B", "formula": "B", "covered_by": "Cl*, 10 in the cell, or 8.9 a nm²", "face": "Mo(110)", "about": "Part of a network of reactions for the thermal atomic layer deposition of Mo on itself. The slab was cut from the crystal at rev-vdW-DF2's lattice (a = 3.149 Å), and is 6.7 Å thick, with its lowest 50% of atoms held. In rev-vdW-DF2's tests of this slab with Cl, CO and an adatom, a finer k-mesh than the energies' moved an energy of adsorption by up to 0.03 eV (1.5%), a wider cell (where the site was the same) by 0.02 eV (0.8%), and more held layers by 0.02 eV (0.9%), where the percentages are of those energies' mean size. ", "method": "Plane-wave PAW DFT in our DFT code. rev-vdW-DF2 made the structures and vibrations, from starts that learned potentials proposed, and r²SCAN+rVV10, optB88-vdW and RPBE are single points on those structures. optB88-vdW is close kin to rev-vdW-DF2, so their agreement shows little. RPBE has no dispersion, so it binds large fragments too weakly, to the slab and to each other. A star marks what is adsorbed. Energies are electronic, with no zero-point energy unless they say so. PET-MAD ran with D3 dispersion. The slab is Mo64, with its lowest 32 atoms held, in a cell of 1.12 nm² by 22.5 Å, with a dipole correction. Its k-mesh is 2×2 shifted for structures and 3×3 for energies, which are extrapolated from a Gaussian smearing of 0.2 eV. Each energy had a search for lower electronic states. rev-vdW-DF2's also tested for a magnet, and the other methods have spin only where it found one. In a bond or a structure the slab's atoms are marked (s) and the layer's (l), and z is from the slab's highest atom under the layer alone. Atoms count as bonded within 1.22 times the sum of their covalent radii plus 0.1 Å, and hollows of different stacking aren't told apart. Wavenumbers are with the slab held still, so by the reduced mass the stretch of a bond to one of its atoms is too low, by up to about half where that atom is much the lighter. The layer is held still too, so the stretch of a heavy atom's bond to one of its light atoms can be several times too low. The layer's copies are spectators, and whatever the equation names is added to them. Every structure has that same count, which stay whole on the slab but are arranged anew, and its energy is taken against the layer alone, as its own search arranged it, which needn't be the lowest way. What is added can squeeze the spectators into the rest of a small cell, which can cost more than on a wide face at this coverage. Only a metal atom that is added, bare or in a complex, may bond to spectators, and not if one of its ligands is their like. Any other bond to one counts as another species, and so as another step. Whether such a layer would form, or last at a process's temperature, isn't tested here.", "the_layer_alone_in_rev-vdW-DF2": {"copies_by_their_bonds": {"Cl to 3 Mo": 10}}, "known_errors": ["Against 9 binding energies of H, O and small molecules on Ru, Rh and Ir, derived from measurements, the mean absolute error was 0.33 eV (29% of the mean size) in rev-vdW-DF2, 0.49 (43%) in r²SCAN+rVV10, 0.33 (29%) in optB88-vdW and 0.29 (25%) in RPBE. In rev-vdW-DF2, all of them were too strong. RPBE's error is mostly that of NH₃ and two alkanes, which it binds too weakly or not at all. In rev-vdW-DF2, 7 differences between them of over 0.2 eV (0.61 on average) were 25% off, and 100% had the right sign. So rev-vdW-DF2 missed our pass mark (0.2 eV and 25%, with differences under 50% off and 85% right in sign). Trends between faces are barely tested. No measured case had a halogen, a precursor or a large ligand, or was on Mo or a compound.", "No measured case had B, Si, P, a bare cluster or a C–C scission, and the error in an energy of formation grows with each atom.", "That check is of clean faces. Among spectators only two values were checked, water's binding among O on Ru and CO's barrier to burning among O on Rh (with 0.44 of a layer, against the measured 0.5), and the mean absolute error was 0.18 eV (20% of the mean size) in rev-vdW-DF2, 0.33 (37%) in r²SCAN+rVV10, 0.18 (21%) in optB88-vdW and 0.27 (30%) in RPBE. These are too few for a pass.", "A lower arrangement may exist. A fragment that is no step's reactant has seldom had such a start.", "Of 161 random states and tops on covered faces, a search twice as long from another seed found one lower by over 0.1 eV for 29 (18%), by 1.12 eV at most, and only a higher one for 25. It found one for 1 of the 2 that had none.", "In 14 random cases with no spin in the narrower cells, VASP's r²SCAN+rVV10 gave the saddles' heights over their two ends within 0.008 eV of this program's on average (1.0% of their mean size), and 0.04 eV at worst."], "search": "The learned potential PET-MAD relaxed 72 starts, and then 32 changes to the lowest. Some were set aside, as a spectator rose out of contact with the slab (31 starts); it bonded to a spectator (10 starts). Another learned potential relaxed the lowest again. DFT relaxed 5 of the proposed structures.", "reaction": "BH3(g) → B* + 1.5 H2(g)", "its_energy_eV": {"covered": {"rev-vdW-DF2": -0.44, "r²SCAN+rVV10": -0.27, "optB88-vdW": -0.41, "RPBE": -0.46, "range": "0.19 eV, 48% of their mean size (0.17 eV without RPBE)", "signs": "agree"}, "clean": {"rev-vdW-DF2": -0.97, "r²SCAN+rVV10": -1.07, "optB88-vdW": -0.84, "RPBE": -0.77}}, "rise_from_the_clean_face_eV": {"rev-vdW-DF2": 0.53, "r²SCAN+rVV10": 0.81, "optB88-vdW": 0.43, "RPBE": 0.31, "range": "0.50 eV, 96% of their mean size (0.38 eV without RPBE)", "signs": "agree"}, "in_rev-vdW-DF2": {"bonded": "B to 6 Mo", "bonded_on_the_clean_face": "B to 4 Mo", "bonds_to_the_slab_Å": {"B1–Mo(s)": [2.14, 2.21, 2.22, 2.26, 2.28, 2.28]}, "bader_charge_e": -0.86, "work_function_eV": {"the_layer_alone": 4.63, "with_it": 5.18}, "wavenumbers_cm-1": "419 503 666", "to_the_nearest_spectators_Å": ["B1–Cl(l) 3.41", "B1–Cl(l) 4.01", "B1–Cl(l) 4.08"], "structure_Å": "B1 0.00 0.00 -0.88; Mo(s) -1.53 -0.92 -2.30; Mo(s) 1.25 -1.03 -2.48; Mo(s) 0.30 1.59 -2.41; Mo(s) 0.28 -2.17 -0.32; Mo(s) -1.13 -0.18 0.92; Mo(s) 2.08 0.30 -0.19; Cl(l) 1.76 -1.45 1.66; Cl(l) -0.57 0.70 3.03; Cl(l) 2.51 1.90 1.71"}, "doubts": ["Some of these results are doubtful; see the notes after them."], "notes_on_the_results": {"doubts": ["B*, with the layer, moves an atom of the slab by about 1.4 Å, so it doesn't simply lie on the face as that was cut.", "B* has an atom of B sunk below the slab's outer ones, and lies 0.21 eV in rev-vdW-DF2 under its lowest pose without that. Sites under a face weren't sought, so another face's or fragment's may have been missed."]}, "run_times": ["a search for a fragment's layers with the learned potential PET-MAD (80 atoms): 1,005 s on 16 vCPUs (AMD EPYC).", "anneals by molecular dynamics, and relaxations with a learned potential, and not DFT (74 atoms): 76 s on one shared H100.", "relaxations with a learned potential, and not DFT, 2 runs (74 to 75 atoms): 2 s each on one shared H100.", "rev-vdW-DF2 relaxation of a slab in our DFT code, 10 runs (74 to 75 atoms): 46 to 318 s each on 16 vCPUs (AMD EPYC, Intel Xeon).", "rev-vdW-DF2 single point on a slab in our DFT code, with a search for lower electronic states, 3 runs (74 to 75 atoms): 24 to 418 s each on 16 vCPUs (AMD EPYC).", "a search for a fragment's poses with the learned potential PET-MAD (65 atoms): 39 s on 16 vCPUs (AMD EPYC).", "a search for a fragment's poses among spectators with the learned potential PET-MAD (75 atoms): 378 s on 16 vCPUs (Intel Xeon).", "r²SCAN+rVV10 single point on a slab in our DFT code, with a search for lower electronic states, 2 runs (74 to 75 atoms): 142 to 160 s each on 16 vCPUs (AMD EPYC).", "optB88-vdW single point on a slab in our DFT code, with a search for lower electronic states, 2 runs (74 to 75 atoms): 40 to 92 s each on 16 vCPUs (AMD EPYC).", "RPBE single point on a slab in our DFT code, with a search for lower electronic states, 2 runs (74 to 75 atoms): 28 to 114 s each on 16 vCPUs (AMD EPYC, Intel Xeon).", "rev-vdW-DF2 force constants of an adsorbate by finite differences in our DFT code (75 atoms): 121 s on 16 vCPUs (Intel Xeon)."]}